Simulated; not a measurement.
{"formula": "SbP5O14", "space_group": "Pnma", "property": "point defect", "of": {"defect": "Sn on Sb's site"}, "method": {"name": "HSE06 supercell at one k-point, with the atoms held where r²SCAN left them after a search in PBEsol, and corrected for its size", "program": "VASP 6.6.1, with our DFT code for the band gap and the permittivities, and pydefect 0.10.1 for the correction"}, "notes": ["Charges from +1 to −1 were calculated, in a supercell of 80 atoms whose images lie 8.7 Å apart. There, at one mean-value k-point, away from Γ, VASP relaxed nine defect structures with PBEsol, and then, with r²SCAN, the best at each charge that the defect held. A relaxation stops, often at its first step in the second functional, once it is predicted to gain under 4 meV more in the first or 8 meV in the second, and that gain is counted. One that runs out of steps may have up to 50 meV left. The size correction (after Kumagai and Oba) uses a static permittivity of 11 to 21 by axis.", "Only the nearest neighbours are listed, so longer bonds may be left out.", "The remaining notes are on the crystal's structure and ground state.", "The gap in r²SCAN is typically 20 to 30% too narrow, by our tests.", "With spin–orbit coupling a gap in r²SCAN is usually too narrow, so it needn't be nearer the real one than the gap without."], "caution": "Some of these results are doubtful; see the notes after them.", "structure": {"cell": {"a": 8.739, "b": 12.884, "c": 9.117}, "sites": [["Sb", "4c", 0.0207, 0.25, 0.083], ["P", "4c", 0.435, 0.25, 0.0056], ["P", "8d", 0.0029, 0.582, 0.2999], ["P", "8d", 0.248, 0.5652, 0.7721], ["O", "4c", 0.2768, 0.25, 0.9492], ["O", "4c", 0.4707, 0.25, 0.165], ["O", "8d", 0.0059, 0.6305, 0.156], ["O", "8d", 0.0296, 0.1536, 0.5641], ["O", "8d", 0.1248, 0.5026, 0.6755], ["O", "8d", 0.1511, 0.1161, 0.1617], ["O", "8d", 0.1559, 0.526, 0.3491], ["O", "8d", 0.1737, 0.6259, 0.8893]], "relaxed_in": "r²SCAN", "starting_structure": "a guess, made by putting other elements into another crystal's structure, and relaxing or resizing it with learned potentials"}, "values": {"host_band_gap_eV": 6.32, "stable_charges": [1, 0, -1], "transition_levels": [{"charges": "+1/0", "above_valence_band_eV": 2.39, "below_conduction_band_eV": 3.93}, {"charges": "0/-1", "above_valence_band_eV": 2.66, "below_conduction_band_eV": 3.66}]}, "ground_state": {"method": "r²SCAN", "program": "our DFT code", "energy_above_hull_meV_per_atom": 0, "magnetic_order": "none"}, "notes_on_the_results": {"notes": ["VASP then ran HSE06 on three of the defect's structures and on the perfect cell, with the atoms held. Those are the states that were stable in r²SCAN or might become so, and the hybrid hasn't tested any other charge. The valence-band top is the perfect cell's highest level, moved by r²SCAN's step from its k-point to the true top, and the gap of 6.3 eV is HSE06's by our DFT code. These values leave out spin–orbit coupling, which narrows the ground state's gap by 0.14 eV.", "As the Fermi level rises through the gap, the defect's charge goes from +1 to 0, then −1. (+1/0) lies 2.39 eV above the valence-band top and 3.93 eV below the conduction-band bottom. (0/−1) lies 2.66 eV above the valence-band top and 3.66 eV below the conduction-band bottom.", "Counting from the valence-band top, the study from r²SCAN's energies, in the same gap, has (+1/0) at 2.50 eV; (0/−1) at 2.77 eV.", "At a charge of −1, it has 8 O at 2.38 to 2.67 Å, where Sb had 8 O at 2.19 to 2.68 Å. At a charge of 0, with one unpaired electron and 60% of the atoms' spin on one Sn, it has 8 O at 2.18 to 2.62 Å, where Sb had 8 O at 2.19 to 2.68 Å. At a charge of +1, it has 7 O at 2.10 to 2.32 Å, where Sb had 6 O at 2.19 to 2.55 Å (of which 1 O is now 2.65 Å away).", "HSE06 often makes so wide a gap too narrow, by a few tenths of an eV or, in the widest, by over 2 eV, so levels may lie further from one edge or both than is given, and one just inside the true gap may be missed.", "The remaining notes are on the crystal's structure and ground state.", "The ground state's band edges weren't searched for again with spin–orbit coupling, so its gap with that may be too wide."], "on_the_method": {"known_error": "Twenty donors' levels were 0.13 eV from measured ones on average, but the eight deeper than 0.1 eV were 0.3 off and the worst 1.2."}}, "run_times": {"this_property": ["Our DFT code, r²SCAN single point (80 atoms, 12 k-points): 10 s on 16 vCPUs (AMD EPYC).", "Our DFT code, HSE06 single point with band energies (80 atoms, 4 k-points, bands at 2 k-points): 5.6 min on 32 vCPUs (Intel Xeon).", "Our DFT code, r²SCAN single point with band energies (80 atoms, 24 k-points, bands at 4 k-points): 55 s on 16 vCPUs (Intel Xeon).", "Our DFT code, r²SCAN DFPT Γ-point phonons, permittivity and Born charges with their ground state (80 atoms, 12 k-points, further k-points of its own for the field's response): 4.3 min on 16 vCPUs (AMD EPYC).", "pydefect, finite-size charge corrections, 10 runs: 2 to 3 s each on 4 vCPUs (AMD EPYC), summing to 27 s.", "Its runs, timed or not, include those on the perfect crystal, and the semilocal search for the defect's structures."]}}